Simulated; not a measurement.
{"formula": "Cs3(HPO4)(H2PO4)", "space_group": "Cm", "property": "band gap", "method": {"name": "HSE06, without phonons or spin–orbit coupling, but for the values that name the coupling", "program": "dft"}, "structure": {"cell": {"a": 11.197, "b": 6.379, "c": 7.787, "beta": 109.35}, "sites": [["Cs", "2a", 0, 0, 0], ["Cs", "2a", 0.2285, 0, 0.6188], ["Cs", "2a", 0.4668, 0, 0.2817], ["H", "2a", 0.7575, 0, 0.6194], ["H", "4b", 0.2274, 0.2994, 0.1009], ["P", "2a", 0.6339, 0, 0.8651], ["P", "2a", 0.8217, 0, 0.3794], ["O", "2a", 0.5089, 0, 0.8971], ["O", "2a", 0.6328, 0, 0.6709], ["O", "2a", 0.8397, 0, 0.5929], ["O", "2a", 0.9525, 0, 0.3636], ["O", "4b", 0.2162, 0.3015, 0.9623], ["O", "4b", 0.2447, 0.3018, 0.2976]], "relaxed_in": "r²SCAN", "starting_structure": "a guess, made by putting other elements into another crystal's structure, and relaxing or resizing it with learned potentials"}, "values": {"band_gap_eV": 6.55, "gap_type": "direct", "valence_top_at": "Γ", "conduction_bottom_at": "Γ", "least_direct_gap_eV": 6.55, "band_gap_with_spin_orbit_eV": 6.56}, "ground_state": {"method": "r²SCAN", "program": "dft", "energy_above_hull_meV_per_atom": 0, "band_gap_eV": 5.52, "magnetic_order": "none"}, "notes_on_the_results": {"notes": ["The gap with spin–orbit coupling is HSE06's, plus the 0.01 eV that the coupling adds to the gap in r²SCAN on this structure."], "on_the_method": {"known_error": "In our tests on 19 crystals other than halides to which it gave over 6 eV, HSE06 missed the measured gap, mostly an edge of absorption, by 0.65 eV on average, and was usually too narrow."}}, "run_times": {"this_property": ["HSE06 single point with band energies (16 atoms, 3×3×3 k-mesh, bands at 5 k-points): 11 s on 16 vCPUs (AMD EPYC).", "r²SCAN+SOC single point with band energies (16 atoms, 36 k-points, with a search for the band edges over many further k-points): 53 s on 16 vCPUs (Intel Xeon).", "Together these used 17 vCPU-minutes.", "Of these, the runs added for a study of the band edges with spin–orbit coupling (methods run: r²SCAN+SOC) used 14 vCPU-minutes.", "A calculation may also rest on runs that weren't added for it."]}}